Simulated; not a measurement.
{"formula": "MgNi3C", "space_group": "Pm-3m", "property": "vacancy", "of": {"defect": "Ni vacancy", "charge": 0}, "method": {"name": "r²SCAN supercell, relaxed in a fixed cell", "program": "dft", "known_error": "In 25 pure metals the vacancy's energy was 0.3 eV from the measured one on average and up to 1.1 eV off; no alloy or metallic compound was checked, and of magnetic compounds only two oxides, whose O vacancies were 0.3 and 0.9 eV too high."}, "notes": ["It is in a ferromagnetic supercell of 60 atoms that repeats every 9.3 Å.", "In the compound the chemical potential of Ni is at most its element's, and wherever it is lower, the vacancy costs less by as much."], "caution": "Some of these results are doubtful; see the notes after them.", "structure": {"cell": {"a": 3.784}, "sites": [["Mg", "1a", 0, 0, 0], ["Ni", "3c", 0, 0.5, 0.5], ["C", "1b", 0.5, 0.5, 0.5]], "relaxed_in": "r²SCAN", "starting_structure": "a calculated one from the Materials Project"}, "values": {"formation_energy_with_its_atom_put_in_its_element_eV": 0.73, "the_same_with_no_atom_moved_eV": 1.25, "element_as": "ferromagnetic fcc Ni (space group Fm-3m)", "change_of_net_moment_muB": null}, "ground_state": {"method": "r²SCAN", "program": "dft", "energy_above_hull_meV_per_atom": 53, "magnetic_order": "ferromagnetic", "kind_of_order_is_decided_in_this_method": false}, "notes_on_the_results": {"notes": ["Relaxing moves the nearest atoms: 2 C by 0.05 Å inwards.", "It changes the crystal's net moment by −6.01 μB. The supercell loses most of its net moment, so a lone defect's effect on the moment may be very different.", "A learned potential (PET-OMat) gave DFT its first guess. It also pushed the atoms around this vacancy to look for other minima, and the lowest that it reached in that way led DFT to a higher form. Also relaxed: the same site from a pushed guess, 0.66 eV higher (its largest move is C's 1.15 Å and its shortest new contact is C–C at 1.48 Å). That comparison is only on the relaxation's coarser k-points.", "The remaining notes are on the crystal's structure and ground state.", "The magnetic order is undecided, since the lowest states are too close to rank with confidence. DFT often gives a metal weak moments that the real one lacks, so this one's may not be real."]}, "run_times": {"this_property": ["The learned potential PET-OMat, relaxations of a supercell with a vacancy (59 atoms, 1 defect position): 26 s on 16 vCPUs (AMD EPYC).", "r²SCAN relaxation in a fixed cell, 4 runs (3×3×3 k-mesh, spin-polarised): from 2.6 min (59 atoms, 5 steps) to 4.2 min (59 atoms, 6 steps) on 16 vCPUs (AMD EPYC), summing to 13 min.", "r²SCAN single point, 3 runs: from 18 s (59 atoms, 3×3×3 k-mesh) to 2.7 min (59 atoms, 240 k-points) on 16 vCPUs (AMD EPYC), summing to 3.7 min.", "r²SCAN single point (5 atoms, 324 k-points, spin-polarised): 12 s on 4 vCPUs (AMD EPYC).", "Together these used 4.5 vCPU-hours.", "Its runs, timed or not, include those on the perfect crystal, but not any shared ones behind its element's energy."]}}